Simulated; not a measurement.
{"formula": "CaAsO2Cl", "space_group": "P2_1/m", "property": "refractive index and optical absorption", "method": {"name": "r²SCAN by independent particles, moved to HSE06's gap, without excitons, local fields, phonons or spin–orbit coupling", "program": "dft", "known_error": "In our tests on 54 crystals with direct gaps over 1.2 eV, it missed the refractive index measured below the gap by 3% on average, while Abbe numbers were about a quarter too high, and absorption near the edge was often only half the measured."}, "notes": ["Coordinates of k are in the reciprocal axes of the conventional cell.", "The remaining notes are on the crystal's structure and ground state.", "The gap in r²SCAN is typically 20 to 30% too narrow, by our tests."], "values": {"refractive_index_at_long_wavelengths": 1.87, "electronic_permittivity": 3.49, "refractive_index_at_589_nm": 1.9, "refractive_index_at_589_nm_by_polarisation": {"at 26° from a": 1.81, "at 11° from c": 1.91, "along b": 1.99}, "birefringence_at_long_wavelengths": 0.157, "birefringence_at_589_nm": 0.176, "abbe_number": 34, "onset_of_direct_absorption_at_1_per_μm_eV": 5.43, "onset_above_band_gap_eV": 0.64, "onset_of_direct_absorption_at_10_per_μm_eV": 5.62, "direct_absorption_at_589_nm_per_μm": 0, "efficiency_of_an_ideal_solar_cell_0.5_μm_thick_by_direct_absorption_percent": 0.0}, "structure": {"cell": {"a": 6.49, "b": 4.016, "c": 7.105, "beta": 104.74}, "sites": [["Ca", "2e", 0.1947, 0.25, 0.431], ["As", "2e", 0.1387, 0.25, 0.9121], ["O", "2e", 0.9533, 0.25, 0.0723], ["O", "2e", 0.9847, 0.25, 0.6688], ["Cl", "2e", 0.5702, 0.25, 0.3171]], "relaxed_in": "r²SCAN", "starting_structure": "a calculated one from the Open Quantum Materials Database"}, "ground_state": {"method": "r²SCAN", "program": "dft", "energy_above_hull_meV_per_atom": 33, "magnetic_order": "none"}, "notes_on_the_results": {"notes": ["Every transition is moved up by 0.86 eV, which makes the least direct gap 5.42 eV, as in HSE06. The band gap in HSE06 is 4.79 eV, and without phonons nothing is absorbed between the two.", "The transition across r²SCAN's least direct gap, at a point near k = (0.33, 0.32, 0.25), is weak: its Kane energy 2|p|²/m is 0.26 eV, as a mean over polarisations. The first transition at that point whose mean Kane energy is 1 eV or more lies 0.36 eV higher.", "Some polarisation reaches 1 per μm at 5.42 eV, and at 5.68 eV all of them do, a spread of 0.26 eV. The first polarisation lies at 24° from c and the last at 52° from c, 76° apart.", "Up to 12 eV, the mean ε₂, smoothed by 0.1 eV, has peaks of 3.3 at 5.9 eV, 4.7 at 8.0 eV, 4.6 at 8.7 eV and 4.3 at 10.3 eV.", "The onsets share the error of HSE06's gap. In our tests on crystals other than halides to which it gave 4 to 6 eV, HSE06 missed 14 measured band gaps by 0.4 eV on average, nearly always too narrow, and 28 edges of absorption by as much, either way."]}, "run_times": {"this_property": ["HSE06 single point with band energies (10 atoms, 45 k-points, bands at 10 k-points): 26 s on 16 vCPUs (Intel Xeon).", "r²SCAN single point with independent-particle optics (10 atoms, 100 k-points, 50-point k-mesh for the optics, 91 bands, k·p interpolation between the k-points): 39 s on 4 vCPUs (Intel Xeon).", "r²SCAN single point with independent-particle optics (10 atoms, 100 k-points, 1 k-point for the optics, 32 empty bands): 17 s on 4 vCPUs (Intel Xeon).", "Together these used 11 vCPU-minutes."]}}